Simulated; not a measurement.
{"formula": "RbYBe2Cl8", "space_group": "R-3", "property": "spin–orbit splittings at the band edges", "method": {"name": "r²SCAN with spin–orbit coupling", "program": "dft", "known_error": "In our tests on 11 semiconductors with no atom heavier than tellurium, r²SCAN's split-off energies were typically 5% under the measured ones (in Carrier and Wei, arXiv:cond-mat/0403409), while its gaps are usually too narrow, and its spin splittings have had only one test against measurement (Sakano et al., arXiv:1205.3005)."}, "notes": ["The bands, and so the gap, were made self-consistent with spin–orbit coupling, with no atom moved.", "The crystal has an inversion, which with time reversal keeps every level twofold, so no band's spins are split.", "Coordinates of k are in the reciprocal axes of the conventional cell.", "The remaining notes are on the crystal's structure and ground state.", "The gap of a halide in r²SCAN+rVV10 is typically 25 to 35% too narrow, by our tests."], "values": {"r²SCAN_gap_without_the_coupling_eV": 4.36, "r²SCAN_gap_with_the_coupling_eV": 4.35, "valence_top_at": "near k = (0.33, 0.33, 0)", "conduction_bottom_at": "zone-boundary point k = (0, 0.5, 1)", "valence_spin_splitting_meV": 0, "valence_spin_splitting_coefficient_α_eV_Å": 0, "conduction_spin_splitting_meV": 0, "conduction_spin_splitting_coefficient_α_eV_Å": 0}, "structure": {"cell": {"a": 6.126, "c": 26.789}, "sites": [["Rb", "3a", 0, 0, 0], ["Y", "3b", 0, 0, 0.5], ["Be", "6c", 0, 0, 0.2523], ["Cl", "6c", 0, 0, 0.3243], ["Cl", "18f", -0.0095, 0.3103, 0.2247]], "relaxed_in": "r²SCAN+rVV10", "starting_structure": "a calculated one from the Alexandria database"}, "ground_state": {"method": "r²SCAN+rVV10", "program": "dft", "energy_above_hull_meV_per_atom": 30, "magnetic_order": "none"}, "notes_on_the_results": {"notes": ["Without the coupling, neither edge is a threefold level that lies clear of the other bands, so no split-off energy is given."]}, "run_times": {"this_property": ["r²SCAN single point, 2 runs (12 atoms): 4 s (32 k-points) and 18 s (196 k-points) on 4 vCPUs.", "r²SCAN single point with band energies, 3 runs (12 atoms, 32 k-points): from 10 s to 16 s (both of those: bands at 52 k-points) on 4 vCPUs, summing to 40 s.", "r²SCAN+SOC single point with band energies (12 atoms, 32 k-points, with a search for the band edges over many further k-points): 10 s on 16 vCPUs (Intel Xeon).", "Together these used 6.8 vCPU-minutes."]}}